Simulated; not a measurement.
{"formula": "ZrNi2As", "space_group": "P6_3/mmc", "property": "relaxed structure and formation energy", "method": {"name": "r²SCAN", "program": "dft", "known_error": "On compounds other than oxides and halides in our tests, it missed measured formation enthalpies by 0.06 eV per atom and volumes by 1.6% on average. Its competing phases and elements may have used any of our builds. Put on one zero, their energies agreed within 0.13 meV per atom in nine of ten, but about one magnetic run in fifty ended in another state."}, "notes": ["A learned potential took the relaxation's first steps, and DFT finished it. No distortion of lower symmetry was looked for, except any that an order of spins or orbitals brings, so the crystal may be unstable against one.", "The hull is built from a list of measured and predicted phases of these elements, in the same method. Most of those were relaxed by a learned potential and then loosely by DFT, which in a few left the potential's cell as it was.", "In our tests the cohesive energies of 22 transition metals missed by 0.4 eV per atom on average, and a compound carries its elements' errors in proportion.", "The states at the Fermi level are averaged over about 0.1 eV.", "The formation energy is relative to ω-Zr (lower in r²SCAN than its usual form), ferromagnetic fcc Ni and black As (not its usual form).", "Our list of phases has no other structure of this formula, so none was compared."], "structure": {"cell": {"a": 4.001, "c": 8.201}, "sites": [["Zr", "2c", "1/3", "2/3", 0.25], ["Ni", "4f", "1/3", "2/3", 0.5881], ["As", "2a", 0, 0, 0]], "relaxed_in": "r²SCAN", "before_relaxation": {"source": "a calculated one from the Alexandria database", "space_group": "P6_3/mmc", "cell": {"a": 4.041, "c": 8.271}, "sites": [["Zr", "2c", "1/3", "2/3", 0.25], ["Ni", "4f", "1/3", "2/3", 0.5886], ["As", "2a", 0, 0, 0]]}}, "values": {"formation_energy_eV_per_atom": -0.665, "energy_above_hull_meV_per_atom": 72, "cohesive_energy_eV_per_atom": 5.13, "band_gap_eV": 0.0, "states_at_fermi_level_per_eV_per_atom": 0.73, "unenhanced_sommerfeld_coefficient_mJ_per_K2_per_mol_of_atoms": 1.71, "density_g_per_cm3": 8.28, "volume_Å3_per_atom": 14.21, "magnetic_order": "none", "dimensions_of_bonding": 3, "is_polar": false, "nearest_neighbours_Å": {"Ni–As": 2.42, "Zr–Ni": 2.66}, "neighbours": {"Zr": "8 Ni (6 at 2.66 and 2 at 2.77 Å) and 6 As at 3.09 Å", "Ni": "3 As at 2.42 Å, 4 Ni (1 at 2.66 and 3 at 2.72 Å) and 4 Zr (3 at 2.66 and 1 at 2.77 Å)", "As": "6 Ni at 2.42 Å and 6 Zr at 3.09 Å"}, "lowest_mixture_of_other_formulas": [{"formula": "Zr3Ni7As4", "space_group": "C2/m", "share_of_atoms": 0.618, "formation_energy_eV_per_atom": -0.725, "structure_is_by_analogy": true}, {"formula": "Zr2Ni7", "space_group": "C2/m", "share_of_atoms": 0.199, "formation_energy_eV_per_atom": -0.402, "structure_is_from": "the Materials Project"}, {"formula": "Zr2NiAs2", "space_group": "P6_3/mmc", "share_of_atoms": 0.184, "formation_energy_eV_per_atom": -1.142, "structure_is_from": "the Materials Project"}], "energy_above_that_mixture_meV_per_atom": 72}, "notes_on_the_results": {"notes": ["Through its 6 As, Zr shares faces with 2 Ni, edges with 12 Zr and 6 Ni, and corners with 6 Zr (Zr–As–Zr 180°) and 18 Ni. Through its 3 As, Ni shares a face with 1 Zr, edges with 3 Zr and 3 Ni, and corners with 9 Zr and 9 Ni (Ni–As–Ni 111 to 180°).", "The relaxed crystal is itself among the listed phases, one built by analogy with a form of Ni₂ZrSb.", "No lower state came from starting with parallel or opposed spins."]}, "run_times": {"relaxation_and_ground_state": ["The learned potential PET-OMat, first guess at the structure, which DFT may not use (8 atoms): 8 s on 4 vCPUs (AMD EPYC).", "r²SCAN single point, 10 runs (8 atoms): from 4 s (405 k-points, light settings) to 10 s (405 k-points, spin-polarised, light settings) on 4 vCPUs (AMD EPYC), summing to 63 s.", "r²SCAN single point, 2 runs (16 atoms, 250 k-points, spin-polarised, light settings): 16 to 22 s each on 16 vCPUs (Intel Xeon).", "r²SCAN relaxation (8 atoms, 405 k-points, 5 steps): 7 s on 4 vCPUs (AMD EPYC).", "r²SCAN single point with band energies (8 atoms, 500 k-points, bands at 158 k-points): 9 s on 4 vCPUs (AMD EPYC).", "Together these used 16 vCPU-minutes."]}}